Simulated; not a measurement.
{"formula": "Cs3AcPu2Se6", "space_group": "C2/m", "property": "magnetic ground state among collinear orders", "method": {"name": "r²SCAN+rVV10", "program": "dft", "known_error": "On compounds of Ce, Yb and the actinides in our tests, it told rightly whether a magnet has a net moment or is an antiferromagnet in 29 of 41, and gave moments to 30 of 43 that have no magnetic order."}, "notes": ["The moments are spins alone, and a site's is that within a sphere whose radius is about 0.4 of its atom's shortest bond.", "A label such as Se1 counts that element's sites, in the structure's order.", "The values with spin–orbit coupling rest on a further run, with no atom moved and the spins started along c. All the others leave it out. A small change in an actinide's spin doesn't show that the coupling matters little.", "A partly filled 5f shell has several states in r²SCAN, and a calculation can end in one that is up to 0.1 eV per atom above the lowest, with another gap and another ranking of the magnetic orders.", "The moments on plutonium are the spins alone, without the orbital moment, which opposes the spin and is usually as large or larger. The real moments on plutonium, and their order, may be quite different, or they may vanish. With five 5f electrons plutonium's real moment is about 1 μB at most, and with six it is zero, so a larger spin here doesn't mean a larger real moment.", "r²SCAN puts the filled 5f levels of plutonium too high and the empty ones too low, so the real gap may be much wider than r²SCAN's.", "With spin–orbit coupling a gap in r²SCAN+rVV10 is usually too narrow, so it needn't be nearer the real one than the gap without."], "caution": "Some of these results are doubtful; see the notes after them.", "structure": {"cell": {"a": 7.664, "b": 13.275, "c": 8.693, "beta": 107.15}, "sites": [["Cs", "2a", 0, 0, 0], ["Cs", "4g", 0, 0.3365, 0], ["Ac", "2d", 0, 0.5, 0.5], ["Pu", "4h", 0, 0.167, 0.5], ["Se", "4i", 0.216, 0, 0.6906], ["Se", "8j", 0.2379, 0.3262, 0.6921]], "relaxed_in": "r²SCAN+rVV10", "starting_structure": "a calculated one from the Alexandria database"}, "values": {"magnetic_order": "antiferromagnetic", "kind_of_order_is_decided_in_this_method": true, "net_moment_μB_per_formula_unit": 0.0, "site_moments_μB": {"Pu": [4.85, -4.85], "Se1": [0.05, -0.05, 0.0], "Se2": [0.05, -0.05, 0.0]}, "with_spin_orbit": {"sizes_of_spin_moments_μB": {"Pu": 4.67}}, "without_it_on_the_same_k_points": {"sizes_of_spin_moments_μB": {"Pu": 4.85}}, "list_of_orders": [{"order": "the ground state's order (spins opposed in half of the Pu–Pu pairs at 4.41 Å, 1/4 at 4.43 Å and 3/4 at 8.69 Å)", "energy_meV_per_magnetic_atom": -3.6}, {"order": "spins opposed in none of the Pu–Pu pairs at 4.41 Å, none at 4.43 Å and all at 8.69 Å", "energy_meV_per_magnetic_atom": -0.2}, {"order": "parallel spins", "energy_meV_per_magnetic_atom": 0}, {"order": "spins opposed in none of the Pu–Pu pairs at 4.41 Å, half at 4.43 Å and half at 8.69 Å", "energy_meV_per_magnetic_atom": 1.6}, {"order": "spins opposed in all of the Pu–Pu pairs at 4.41 Å, all at 4.43 Å and all at 8.69 Å", "energy_meV_per_magnetic_atom": 4.5}]}, "ground_state": {"method": "r²SCAN+rVV10", "program": "dft", "energy_above_hull_meV_per_atom": 9}, "notes_on_the_results": {"notes": ["By their coarse meshes of k-points, the list's energies can be several meV off.", "Spins are opposed in 1/3 of the Pu–Pu pairs at 4.42 Å.", "This is the lowest state found from 11 collinear starts. The list's distances and energies, per Pu, are from rougher runs with fewer k-points, on the structure relaxed from parallel spins. With the two compared states relaxed and with the full k-points, this state lies 1.6 meV per Pu below parallel spins. The list leaves out further states, from +4.6 up.", "In its magnetic order, a distortion shifts atoms by up to 0.02 Å, which is averaged out in the structure that is given.", "The ground state's band edges weren't searched for again with spin–orbit coupling, so its gap with that may be too wide."]}}